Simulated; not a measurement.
{"title": "The resistivity that dilute N adds to YSi", "method": "Plane-wave PAW DFT in our DFT code, at 570 eV with a Fermi–Dirac smearing of 0.1 eV. In a small cell of 64 sites, r²SCAN relaxed each defect from one or more shaken starts with no symmetry, and the lowest end was searched for lower electronic and magnetic states in each functional but LAK, which is run without spin, and only where r²SCAN finds no moment. A moment that gains under 0.01 eV is dropped. That form, and up to two within 0.2 eV of it, were then relaxed with their symmetry held in a large cell of 192 sites at the crystal's own lattice, which chose between them. The resistivity is that of a lone defect in the infinite metal, to all orders in the large cell's self-consistent potential (on 3×3×3 k-points), and is averaged over its equivalent sites and orientations. One at.% is one defect for each 100 of the crystal's atoms. At the Y site, a separate search in that small cell began with the guest in holes beside the empty site, or in the place of an unlike neighbour that had moved onto it. A few of its lowest new ends were further starts, and were ranked in the large cell too. One is taken if it's lower by about 0.02 eV or more. PBEsol, RPBE and LAK take the same structure, scaled to their own volume of the crystal. It's the cold, dilute limit, with no phonons, clusters or Kondo effect, and with no spin–orbit coupling unless that is named.", "our tests": "In our r²SCAN tests on about ten symmetric defects in six good metals, a denser mesh or a smearing of 0.04 eV changed the resistivity by at most 2%, and a cell of half the size by at most 4% (or 5% for one very weak scatterer). On 28 impurities' places, about twice as many fresh starts of the same kinds found nothing lower by more than about 0.01 eV, but other kinds of start often did. The functionals' spread is no bound on the error. Every guest between the sites also had a separate search, which began with it in a host atom's place. That found a lower form for about one in twelve, all in compounds, and their records give that form or tell of it. About half of all the guests between the sites also had a wider search in VASP, which led to a form lower than ours for about 4% of them, so some of the rest probably have one too. Where H, B, C, N, O, F, P, S, Cl or Ar stands for a host atom, it was also searched from farther off that site. That found a lower form or pair at about one site in five, as their records say. Other guests had that search only in a few roomy hosts. About 600 of the searched sites also had a wider search in VASP, which led to a still lower form or pair at about 4% of them, so some of the rest probably have one too.", "lab check": "This method passed its lab check on elemental metals. The main method differed from the measured residual resistivities of 67 solutes and vacancies, in 12 elemental metals, by 30% on average, where our limit for passing is 35%. The 6 vacancies were off by a factor of 1.6 on average (5 too high), and the 12 solutes in cobalt by a factor of 1.6 on average (11 too low). The worst was a magnetic solute, too low by a factor of 4.9 in r²SCAN, but within a quarter in three other functionals. The main method differed from 6 less certain values, among them Ru's only two, by a factor of 2.3 on average. We found no measurement for Rh, Ir or a compound.", "host": {"formula": "YSi", "structure": "CrB type", "space group": "Cmcm (63)", "a, b and c in r²SCAN, Å": [4.283, 10.565, 3.842]}, "defects": [{"defect": "N between the sites", "the added resistivity in the dilute limit, in µΩ·cm per at.%, as a mean over directions": {"r²SCAN": 38.9, "PBEsol": 37.5, "RPBE": 38.6, "LAK": 38.9}, "the methods' range, as % of their mean": 4, "that resistivity along each axis, in r²SCAN": {"a": 61.0, "b": 45.7, "c": 9.97}, "that resistivity from the small cell, in r²SCAN": {"relaxed": 39.0}, "the relaxed defect, in r²SCAN": {"nearest atoms' distances from it, Å (and those of their sites in the perfect crystal)": ["1 Si at 1.92 (2.12)", "2 Y at 2.28 (2.26)", "1 Y at 2.28 (2.33)"], "largest move of a host atom, Å": 0.26, "swelling of the crystal at a fixed number of sites, Å³, from the stress": 5.1, "Bader charge, e": -1.94, "host atoms' median Bader charges, e": {"Y": 1.51, "Si": -1.51}}, "search": {"starts": 9, "of which ended in this form": 2, "next lowest ends, in r²SCAN": [{"eV higher, in the small cell": 0.21, "nearest atoms": {"Si": 1, "Y": 1}, "shortest distance, Å": 1.7}, {"eV higher, in the small cell": 1.12, "nearest atoms": {"Si": 2}, "shortest distance, Å": 1.72}]}}, {"defect": "N in a hole 2.2 Å from a vacancy on the Y site", "the added resistivity in the dilute limit, in µΩ·cm per at.%, as a mean over directions": {"r²SCAN": 81.5, "PBEsol": 78.3, "RPBE": 79.4, "LAK": 81.4}, "the methods' range, as % of their mean": 4, "that resistivity along each axis, in r²SCAN": {"a": 144.0, "b": 80.9, "c": 19.9}, "that resistivity from the small cell, in r²SCAN": {"relaxed": 84.2, "with the host's atoms left on their sites": 85.3}, "the relaxed defect, in r²SCAN": {"nearest atoms' distances from it, Å (and those of their sites in the perfect crystal)": ["2 Si at 1.91 (2.27)", "1 Y at 2.31 (2.20)"], "largest move of a host atom, Å": 0.4, "distance from the site's middle, Å": 2.21, "swelling of the crystal at a fixed number of sites, Å³, from the stress": -1.3, "Bader charge, e": -2.09, "host atoms' median Bader charges, e": {"Y": 1.52, "Si": -1.51}}, "search": {"starts": 8, "of which ended in this form": 1, "next lowest ends, in r²SCAN": [{"eV higher, in the large cell": 0.48, "nearest atoms": {"Si": 1}, "shortest distance, Å": 1.72}, {"eV higher, in the small cell": 0.8, "nearest atoms": {"Si": 2}, "shortest distance, Å": 1.8}, {"eV higher, in the small cell": 1.34, "nearest atoms": {"Si": 2}, "shortest distance, Å": 1.75}]}, "doubts": ["Some of these results are doubtful; see the notes after them."], "notes_on_the_results": {"doubts": ["In r²SCAN it lies 0.4 eV above two separate defects, N between the sites and a vacancy on the Y site, so it's probably only metastable against parting into those."]}}, {"defect": "N bound to a vacancy on the Si site", "the added resistivity in the dilute limit, in µΩ·cm per at.%, as a mean over directions": {"r²SCAN": 71.6, "PBEsol": 65.6, "RPBE": 69.0, "LAK": 72.6}, "the methods' range, as % of their mean": 10, "that resistivity along each axis, in r²SCAN": {"a": 127.0, "b": 69.6, "c": 18.3}, "that resistivity from the small cell, in r²SCAN": {"relaxed": 67.9, "with the host's atoms left on their sites": 60.0}, "the relaxed defect, in r²SCAN": {"nearest atoms' distances from it, Å (and those of their sites in the perfect crystal)": ["1 Y at 2.15 (2.07)", "2 Y at 2.28 (2.57)"], "largest move of a host atom, Å": 0.3, "distance from the site's middle, Å": 1.08, "swelling of the crystal at a fixed number of sites, Å³, from the stress": -1.2, "Bader charge, e": -1.8, "host atoms' median Bader charges, e": {"Y": 1.51, "Si": -1.51}}, "search": {"starts": 7, "of which ended in this form": 2, "next lowest ends, in r²SCAN": [{"eV higher, in the large cell": 0.0, "nearest atoms": {"Y": 5}, "shortest distance, Å": 2.16}, {"eV higher, in the small cell": 0.44, "nearest atoms": {"Si": 1, "Y": 3}, "shortest distance, Å": 1.94}]}, "doubts": ["Some of these results are doubtful; see the notes after them."], "notes_on_the_results": {"doubts": ["Another form lies within 0.04 eV, and may be the real one."]}}], "where it sits": {"about": "Each place's energy over the lowest one's, in eV, with any host atom that it replaces returned to the crystal. Vibrations are left out, and this doesn't say how much dissolves. The energies depend on the host's chemical potentials, and are given at the two outer bounds, where one of its own point defects costs nothing. A compound that forms a second phase first can stop an eV or more short of either. A functional is left out if those defects lack it, or if in it they would form by themselves. A place that is lowest at both bounds is lowest at any composition, and otherwise these don't settle it.", "at the bound that is rich in Y": {"between the sites": {"r²SCAN": 0.61, "PBEsol": 0.56, "RPBE": 0.62}, "in a hole 2.2 Å from a vacancy on the Y site": {"r²SCAN": 5.12, "PBEsol": 5.42, "RPBE": 4.77}, "bound to a vacancy on the Si site": {"r²SCAN": 0.0, "PBEsol": 0.0, "RPBE": 0.0}}, "at the bound that is rich in Si": {"between the sites": {"r²SCAN": 0.0, "PBEsol": 0.0, "RPBE": 0.0}, "in a hole 2.2 Å from a vacancy on the Y site": {"r²SCAN": 1.01, "PBEsol": 1.27, "RPBE": 0.93}, "bound to a vacancy on the Si site": {"r²SCAN": 2.89, "PBEsol": 3.03, "RPBE": 2.6}}, "halfway between those": {"between the sites": {"r²SCAN": 0.0, "PBEsol": 0.0, "RPBE": 0.0}, "in a hole 2.2 Å from a vacancy on the Y site": {"r²SCAN": 2.76, "PBEsol": 3.07, "RPBE": 2.54}, "bound to a vacancy on the Si site": {"r²SCAN": 1.14, "PBEsol": 1.23, "RPBE": 0.99}}}, "series": ["The resistivity of N between the sites in conductors for wiring", "The resistivity of foreign atoms between the sites of YSi", "The resistivity of N in place of an atom in conductors for wiring", "The resistivity of foreign atoms on the Y site of YSi", "The resistivity of foreign atoms on the Si site of YSi"], "structures, in r²SCAN": {"crystal": {"primitive vectors, Å": [[0.0, 0.0, -3.8424], [-4.2829, 0.0, 0.0], [-2.1414, 5.2823, 0.0]], "atoms, Å": ["Y -2.1414 3.7982 -2.8818", "Y -4.2829 1.4841 -0.9606", "Si -2.1414 0.797 -2.8818", "Si -4.2829 4.4853 -0.9606"], "supercell, in primitive vectors": [[0, -4, 0], [3, 1, 2], [-3, 1, 2]]}, "N between the sites": {"place in the crystal, Å": [-2.141, 2.146, -0.679], "nearest atoms, from there": ["N 0 0 0", "Si 0 -1.241 1.47", "Y 2.172 -0.621 -0.295", "Y -2.172 -0.621 -0.295", "Y 0 1.671 1.557", "Y 0 1.519 -1.984", "Si 0 -1.486 -2.268", "Si 0 -3.05 -0.326", "Si 2.222 2.452 -0.272", "Si -2.222 2.452 -0.272", "Y 2.101 -0.671 3.526", "Y -2.101 -0.671 3.526", "Y 2.116 -3.592 1.626", "Y -2.116 -3.592 1.626", "Y 0 4.63 -0.278", "Y 2.13 -0.672 -4.111", "Y -2.13 -0.672 -4.111", "Si 0 -2.988 3.599", "Si 2.146 2.342 3.548", "Si -2.146 2.342 3.548", "Y 2.151 -3.636 -2.212", "Y -2.151 -3.636 -2.212", "Si -4.291 -1.351 1.645", "Si 4.291 -1.351 1.645", "Si 2.161 3.976 1.654", "Si -2.161 3.976 1.654"]}, "N in a hole 2.2 Å from a vacancy on the Y site": {"place of the site that lost its atom, Å": [-2.141, 3.798, -2.882], "nearest atoms, from there": ["N -2.143 -0.519 0", "Si -2.027 0.595 -1.55", "Si -2.027 0.595 1.55", "Si 2.112 0.724 -1.895", "Si 2.112 0.724 1.895", "Si 2.165 2.281 0", "Si 0.069 -3.185 0", "Si -2.165 2.475 0", "Y -0.012 2.905 1.896", "Y -0.012 2.905 -1.896", "Y -2.097 -2.23 -1.71", "Y -2.097 -2.23 1.71", "Y 2.126 -2.295 -1.895", "Y 2.126 -2.295 1.895", "Y -0.057 0.018 -3.788", "Y -0.057 0.018 3.788", "Y 4.315 0.016 0", "Y -4.402 -0.035 0", "Si -0.011 -2.989 -3.79", "Si -0.011 -2.989 3.79", "Si 2.145 2.282 3.832", "Si 2.145 2.282 -3.832", "Si -2.139 2.313 3.87", "Si -2.139 2.313 -3.87", "Si 0.01 -4.642 1.928", "Si 0.01 -4.642 -1.928", "Si 4.272 -2.988 0"]}, "N bound to a vacancy on the Si site": {"place in the crystal, Å": [-2.141, 0.797, -2.882], "nearest atoms, from there": ["N 0.462 0.98 0", "Si -0.043 -1.689 2.01", "Si -0.043 -1.689 -2.01", "Y 1.899 0.7 -1.749", "Y 1.899 0.7 1.749", "Y -1.952 0.668 -1.831", "Y -1.952 0.668 1.831", "Y 2.048 -2.285 0", "Y 0.02 3.085 0", "Y -2.113 -2.336 0", "Si -0.008 -0.053 -3.881", "Si -0.008 -0.053 3.881", "Si -4.174 -0.004 0", "Si 4.216 0.006 0", "Si -2.123 3.699 -1.925", "Si -2.123 3.699 1.925", "Si 2.144 3.743 -1.935", "Si 2.144 3.743 1.935", "Si 4.232 -1.591 1.91", "Si 4.232 -1.591 -1.91", "Y -0.001 3.015 -3.886", "Y -0.001 3.015 3.886", "Si -4.245 -1.596 1.92", "Si -4.245 -1.596 -1.92", "Y 2.117 -2.29 3.849", "Y 2.117 -2.29 -3.849"]}}, "run_times": ["r²SCAN relaxation of the perfect crystal in our DFT code (4 atoms): 26 s on 8 vCPUs (AMD EPYC).", "r²SCAN relaxations from several starts, without symmetry, in our DFT code, 4 runs (64 to 65 atoms): 480 to 4,155 s each on 16 vCPUs (AMD EPYC, Intel Xeon, Intel Xeon 6975P-C, Intel Xeon Platinum 8488C).", "r²SCAN search for lower electronic states in our DFT code, 3 runs (64 to 65 atoms): 616 to 1,110 s each on 16 vCPUs (AMD EPYC 9755, AMD EPYC 9R45, Intel Xeon).", "PBEsol stresses of the perfect crystal, for its volume, in our DFT code (4 atoms): 21 s on 8 vCPUs (AMD EPYC).", "PBEsol search for lower electronic states in our DFT code, 3 runs (64 to 65 atoms): 274 to 383 s each on 16 vCPUs (AMD EPYC, Intel Xeon).", "RPBE stresses of the perfect crystal, for its volume, in our DFT code (4 atoms): 39 s on 8 vCPUs (AMD EPYC).", "RPBE search for lower electronic states in our DFT code, 3 runs (64 to 65 atoms): 224 to 859 s each on 16 vCPUs (AMD EPYC, Intel Xeon).", "r²SCAN relaxation in our DFT code, 5 runs (192 to 193 atoms): 630 to 1,779 s each on 16 vCPUs (AMD EPYC, Intel Xeon).", "r²SCAN residual resistivity in our DFT code, 8 runs (64 to 193 atoms): 135 to 1,184 s each on 16 vCPUs (AMD EPYC, AMD EPYC 9755, Intel Xeon, Intel Xeon 6975P-C, Intel Xeon Platinum 8488C).", "PBEsol residual resistivity in our DFT code, in which at least one calculation stopped for want of memory, 2 runs: 254 to 879 s each on 16 vCPUs (AMD EPYC, Intel Xeon).", "PBEsol residual resistivity in our DFT code, 2 runs (192 to 193 atoms): 24 to 27 s each on one H100.", "RPBE residual resistivity in our DFT code, in which at least one calculation stopped for want of memory, 2 runs: 280 to 461 s each on 16 vCPUs (AMD EPYC, Intel Xeon).", "RPBE residual resistivity in our DFT code, 2 runs (192 to 193 atoms): 23 to 28 s each on one H100.", "LAK stresses of the perfect crystal, for its volume, in our DFT code (4 atoms): 49 s on 8 vCPUs (AMD EPYC).", "LAK residual resistivity in our DFT code, in which at least one calculation stopped for want of memory, 3 runs: 81 to 187 s each on 16 vCPUs (AMD EPYC, Intel Xeon, Intel Xeon 6975P-C).", "LAK residual resistivity in our DFT code, 3 runs (192 to 193 atoms): 28 to 34 s each on one H100.", "r²SCAN single point on the perfect supercell in our DFT code, 2 runs (64 to 192 atoms): 27 to 52 s each on 16 vCPUs (AMD EPYC).", "PBEsol single point on the perfect supercell in our DFT code (192 atoms): 72 s on 16 vCPUs (Intel Xeon 6975P-C).", "RPBE single point on the perfect supercell in our DFT code (192 atoms): 80 s on 16 vCPUs (Intel Xeon Platinum 8488C).", "r²SCAN stresses of the perfect crystal, for its volume, in our DFT code (4 atoms): 66 s on 8 vCPUs (AMD EPYC).", "PBEsol residual resistivity in our DFT code (192 atoms): 290 s on 16 vCPUs (AMD EPYC).", "RPBE residual resistivity in our DFT code (192 atoms): 919 s on 16 vCPUs (AMD EPYC 9755)."]}